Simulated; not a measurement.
{"formula": "BaLaFe2O6", "space_group": "P4/mmm", "property": "altermagnetism and spin splitting", "method": {"name": "r²SCAN+U (U = 2.5 eV on Fe)", "program": "dft", "known_error": "Its classing of a given order agreed with a second analysis for all 137 antiferromagnets in our tests, so it is as sure as the calculated order and structure."}, "notes": ["These values belong to the calculated collinear order, which may well not be the real one, and another order would have others.", "The remaining notes are on the crystal's structure and ground state.", "r²SCAN+U can choose the wrong magnetic order, or give one to a crystal that really has none."], "caution": "The crystal's structure or ground state is in some doubt; see the notes after the results.", "structure": {"cell": {"a": 3.944, "c": 7.843}, "sites": [["Ba", "1a", 0, 0, 0], ["La", "1b", 0, 0, 0.5], ["Fe", "2h", 0.5, 0.5, 0.2504], ["O", "1c", 0.5, 0.5, 0], ["O", "1d", 0.5, 0.5, 0.5], ["O", "4i", 0, 0.5, 0.2696]], "relaxed_in": "r²SCAN+U (U = 2.5 eV on Fe)", "starting_structure": "a guess, made by putting other elements into another crystal's structure, and relaxing or resizing it with learned potentials"}, "values": {"is_altermagnet": false, "largest_spin_moment_within_a_sphere_μB": 3.74}, "ground_state": {"method": "r²SCAN+U", "program": "dft", "energy_above_hull_meV_per_atom": 5, "magnetic_order": "antiferromagnetic"}, "notes_on_the_results": {"notes": ["In the calculated order, spins are opposed in half of the Fe–Fe pairs at 3.92 Å and in none at 3.94 Å. The real crystal's pattern can be another.", "It isn't an altermagnet, since a translation takes one spin's atoms to the other's, which makes the two spins' bands the same at every k-point. None of the orders that were searched is one.", "The remaining notes are on the crystal's structure and ground state.", "The Fe ions lie on a symmetry axis and, by a rough count from the net moment, may have their d level partly filled, and no run started from a Jahn–Teller distortion that alternates from ion to ion. So r²SCAN+U could have missed a gap that needs such a distortion, or an order of the orbitals or charges.", "The crystal comes out as a metal with its U, which suits insulators: a U favours moments, and an order of charges or orbitals that would open a gap can be missed."]}}